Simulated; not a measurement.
{"formula": "Ni6AlAs", "space_group": "P4/mmm", "property": "relaxed structure and formation energy", "method": {"name": "r²SCAN", "program": "dft", "known_error": "On magnetic metals in our tests, it missed measured formation enthalpies by 0.08 eV per atom and volumes by 2% on average. Its competing phases and elements may have used one too. Put on one zero, their energies agreed within 0.13 meV per atom in nine of ten, but about one magnetic run in fifty ended in another state."}, "notes": ["A learned potential took the relaxation's first steps, and DFT finished it. No distortion of lower symmetry was looked for, except any that an order of spins or orbitals brings, so the crystal may be unstable against one.", "The hull is built from a list of measured and predicted phases of these elements, in the same method. Most of those were relaxed by a learned potential and then loosely by DFT, which in a few left the potential's cell as it was.", "In our tests the cohesive energies of 22 transition metals missed by 0.4 eV per atom on average, and a compound carries its elements' errors in proportion.", "The states at the Fermi level are averaged over about 0.1 eV.", "A label such as Ni1 counts that element's sites, in the structure's order.", "The formation energy is relative to ferromagnetic fcc Ni, fcc Al and black As (not its usual form)."], "caution": "Some of these results are doubtful; see the notes after them.", "values": {"formation_energy_eV_per_atom": -0.295, "energy_above_hull_meV_per_atom": 28, "cohesive_energy_eV_per_atom": 4.59, "band_gap_eV": 0.0, "states_at_fermi_level_per_eV_per_atom": 0.58, "unenhanced_sommerfeld_coefficient_mJ_per_K2_per_mol_of_atoms": 1.36, "density_g_per_cm3": 8.55, "volume_Å3_per_atom": 11.02, "magnetic_order": "antiferromagnetic", "kind_of_order_is_decided_in_this_method": false, "net_moment_μB_per_formula_unit": 0.0, "dimensions_of_bonding": 3, "is_polar": false, "nearest_neighbours_Å": {"Ni–Al": 2.49, "Ni–As": 2.49, "Ni–Ni": 2.49}, "neighbours": {"Ni1": "4 Al at 2.49 Å and 8 Ni at 2.50 Å [cuboctahedron]", "Ni2": "4 As at 2.49 Å and 8 Ni at 2.50 Å", "Ni3": "8 Ni (4 at 2.49 and 4 at 2.50 Å), 2 As at 2.50 Å and 2 Al at 2.50 Å", "Al": "12 Ni (4 at 2.49 and 8 at 2.50 Å) [cuboctahedron]", "As": "12 Ni (4 at 2.49 and 8 at 2.50 Å) [AsNi₁₂ cuboctahedron]"}, "shortest_distances_of_other_pairs_Å": {"Al–Al": 3.52}, "lowest_mixture_of_other_formulas": [{"formula": "Ni5AlAs", "space_group": "P4/mmm", "share_of_atoms": 0.875, "formation_energy_eV_per_atom": -0.369, "structure_is_by_analogy": true}, {"formula": "Ni", "share_of_atoms": 0.125}], "energy_above_that_mixture_meV_per_atom": 28}, "structure": {"cell": {"a": 3.523, "c": 7.105}, "sites": [["Ni", "1a", 0, 0, 0], ["Ni", "1b", 0, 0, 0.5], ["Ni", "4i", 0, 0.5, 0.2504], ["Al", "1c", 0.5, 0.5, 0], ["As", "1d", 0.5, 0.5, 0.5]], "relaxed_in": "r²SCAN", "before_relaxation": {"source": "a calculated one, made by putting other elements into a structure from the Materials Project or the Crystallography Open Database and relaxing it with the learned potential PET-OMat", "space_group": "P4/mmm", "cell": {"a": 3.563, "c": 7.131}, "sites": [["Ni", "1a", 0, 0, 0], ["Ni", "1b", 0, 0, 0.5], ["Ni", "4i", 0, 0.5, 0.2506], ["Al", "1c", 0.5, 0.5, 0], ["As", "1d", 0.5, 0.5, 0.5]]}}, "notes_on_the_results": {"notes": ["Through its 4 As, Ni2 shares edges with 12 Ni, and corners with 20 Ni (Ni–As–Ni 120 to 180°). Through its 2 As, Ni3 shares edges with 3 Ni, and corners with 16 Ni (Ni–As–Ni 60 to 180°). That count leaves out Al.", "Another structure of this formula, one from Alexandria in space group P4/mmm too but with its atoms arranged differently, lies 6 meV per atom above the crystal.", "The magnetic order is undecided, since the lowest states are too close to rank with confidence. Only some starts reach its moments, and DFT often gives such a metal moments that the real one lacks, so this one's may not be real."]}, "run_times": {"relaxation_and_ground_state": ["The learned potential PET-OMat, first guess at the structure, which DFT may not use (8 atoms): 10 s on 4 vCPUs (AMD EPYC).", "r²SCAN single point, 15 runs: from 9 s (8 atoms, 392 k-points, light settings) to 52 s (8 atoms, 968 k-points, spin-polarised) on 4 vCPUs (AMD EPYC), summing to 4.7 min.", "r²SCAN single point, 2 runs (16 atoms, spin-polarised): 12 s (200 k-points, light settings) and 21 s (484 k-points) on 16 vCPUs (AMD EPYC).", "r²SCAN relaxation (8 atoms, 432 k-points, 6 steps): 17 s on 4 vCPUs (AMD EPYC).", "r²SCAN single point with band energies (16 atoms, 484 k-points, bands at 141 k-points, spin-polarised): 43 s on 16 vCPUs (AMD EPYC).", "Together these used 41 vCPU-minutes."]}}